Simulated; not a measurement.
{"formula": "AgCuAl2Se4", "space_group": "I-42m", "property": "second-order optical susceptibility", "method": {"name": "r²SCAN perturbation theory to third order, for the electrons at low frequency with the ions held", "program": "The DFT code for the response for the crystal's structure, with our own scripts for the figures over directions", "known_error": "In our tests on CdTe, ZnGeP₂, GaAs and ZnO, whose gaps in r²SCAN are under 1.5 eV, the largest entries were 1.2, 1.2, 1.35 and 3.2 times those measured with infrared light (ZnO's by Zu et al., arXiv:2304.14532), and a smaller entry was far rougher."}, "notes": ["The response has local fields but no excitons, and keeps r²SCAN's own gap, which is about 1.1 eV on its k-mesh, though a mesh can miss the band edges.", "d is half of χ⁽²⁾, in Voigt's notation with x, y and z along a, b and c. Symmetry, and Kleinman's at low frequency, gives the entries that aren't listed, and all change sign in the inverted crystal.", "A powder's d is Kurtz and Perry's root mean square over orientations, which ignores phase matching. The largest d is a size, without its sign.", "Miller's ratio is the powder's d over the cube of the mean linear susceptibility.", "Copper's filled 3d levels lie too high in r²SCAN, which often makes the gap far too narrow, so the electrons' response may be several times too large.", "A direction in square brackets is a lattice vector's.", "The remaining notes are on the crystal's structure and ground state.", "r²SCAN puts Cu's and Ag's filled d levels too high, so such a compound's gap is typically 0.6 to 1.1 eV too narrow, and can close."], "structure": {"cell": {"a": 5.595, "c": 11.775}, "sites": [["Ag", "2a", 0, 0, 0], ["Cu", "2b", 0, 0, 0.5], ["Al", "4d", 0, 0.5, 0.25], ["Se", "8i", 0.2346, 0.2346, 0.368]], "relaxed_in": "r²SCAN", "starting_structure": "a calculated one from the Alexandria database"}, "values": {"powder_d_pm_per_V": 3.76, "largest_d_with_pump_and_harmonic_polarised_alike_pm_per_V": 5.13, "light_polarised_for_that_d": "along [221]", "d_pm_per_V": {"d14": 4.44}, "refractive_indices_for_light_polarised": {"across c": 2.549, "along c": 2.621}, "miller_ratio_pm_per_V": 0.021}, "ground_state": {"method": "r²SCAN", "program": "dft", "energy_above_hull_meV_per_atom": 34, "magnetic_order": "none"}, "notes_on_the_results": {"notes": ["The structure was relaxed with older ones."]}, "run_times": {"this_property": ["r²SCAN DFPT Raman tensors and χ⁽²⁾ with their ground state (8 atoms, 4×4×4 k-mesh, further k-points of its own for the field's response): 7.8 min on 16 vCPUs (Intel Xeon)."]}}